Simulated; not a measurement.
{"material": "amorphous Fe₆₄B₂₃Y₁₃", "nominal_atomic_percent": {"B": 23.0, "Fe": 64.0, "Y": 13.0}, "how_its_cells_were_made": "The learned potential PET-OMat-S 1.0 cooled 4 melts of about 100 atoms (starting temperature 2800 to 3500 K) at 77 to 96 K/ps, with its pressure corrected to DFT's, to 45% of their starting temperature, and then to 300 K in a few ps. VASP, in r²SCAN at one k-point, with collinear spin from a ferromagnetic start, then relaxed each glass's atoms and volume at 0 K. So fast a quench leaves more disorder than a real glass has, and the composition may really crystallise or unmix.", "cell": "Number 2 of 4. One cell's values scatter about the glass's.", "atoms_in_the_cell": {"B": 23, "Fe": 64, "Y": 13}, "structure": {"method": "A learned potential's quench, relaxed in r²SCAN by VASP.", "cubic_cell_side_angstrom": 10.874, "positions_angstrom": {"B": [[8.1, 8.99, 6.38], [9.45, 6.17, 7.37], [0.38, 10.56, 1.15], [6.72, 6.27, 4.13], [3.68, 6.96, 9.68], [4.4, 7.44, 4.53], [4.95, 1.37, 9.54], [4.81, 0.49, 4.67], [3.93, 9.24, 2.08], [0.16, 1.91, 3.64], [8.91, 1.08, 9.4], [6.78, 9.13, 3.47], [3.41, 9.78, 7.78], [5.7, 0.79, 7.98], [8.62, 1.71, 0.13], [10.19, 3.22, 7.87], [4.68, 4.55, 8.9], [6.86, 3.24, 6.61], [7.84, 7.03, 9.91], [9.61, 2.24, 6.57], [1.71, 1.32, 7.14], [0.24, 8.89, 8.29], [1.53, 0.73, 4.04]], "Fe": [[1.3, 1.14, 2.09], [8.21, 6.48, 5.7], [4.8, 10.34, 6.48], [10.78, 0.92, 10.42], [2.52, 4.99, 9.31], [6.37, 8.3, 5.37], [8.67, 5.08, 3.73], [3.04, 1.21, 5.4], [4.6, 5.41, 3.74], [6.94, 0.59, 9.8], [9.82, 1.29, 1.87], [9.17, 9.95, 8.68], [5.52, 7.54, 2.73], [4.91, 10.2, 9.25], [3.37, 0.26, 3.11], [4.01, 6.17, 7.77], [9.55, 3.15, 9.86], [3.55, 1.06, 7.95], [5.41, 6.26, 5.89], [8.49, 3.23, 1.66], [8.89, 9.02, 4.53], [6.74, 6.94, 0.79], [7.11, 1.19, 1.47], [2.73, 6.25, 5.05], [6.28, 5.0, 7.59], [3.66, 2.95, 9.69], [7.82, 1.53, 7.55], [8.13, 10.45, 2.76], [8.28, 5.35, 8.9], [10.5, 10.68, 3.85], [2.05, 5.12, 3.04], [6.52, 4.37, 4.98], [4.71, 9.43, 4.08], [2.59, 8.57, 9.04], [6.93, 10.06, 7.58], [10.48, 1.22, 8.02], [5.81, 6.4, 9.54], [8.91, 8.21, 0.37], [10.09, 9.14, 2.08], [10.66, 4.92, 8.85], [7.99, 7.47, 2.89], [10.58, 3.73, 2.78], [5.66, 2.79, 8.19], [1.36, 10.6, 8.58], [1.34, 2.8, 8.59], [5.19, 8.23, 8.14], [9.26, 10.8, 6.24], [3.06, 7.48, 2.97], [0.15, 9.37, 10.33], [4.55, 8.23, 0.18], [5.65, 1.71, 6.03], [1.69, 9.59, 2.58], [0.41, 1.38, 5.64], [6.86, 10.66, 4.96], [6.06, 9.73, 1.48], [6.7, 5.0, 2.42], [7.57, 7.54, 7.85], [9.87, 8.13, 6.75], [9.84, 7.4, 9.11], [6.88, 8.91, 9.96], [8.62, 4.17, 6.87], [3.76, 8.09, 6.33], [2.12, 2.79, 3.68], [8.67, 10.47, 0.3]], "Y": [[0.19, 4.15, 5.49], [4.16, 5.34, 0.91], [6.62, 3.54, 10.52], [1.51, 9.65, 5.84], [0.07, 7.1, 3.87], [1.25, 3.43, 0.5], [3.57, 3.75, 6.42], [1.53, 7.24, 0.47], [1.3, 6.66, 7.41], [4.99, 2.54, 3.04], [3.0, 0.1, 0.15], [8.37, 2.17, 4.36], [9.42, 5.66, 0.84]]}}, "density": {"method": "The volume that VASP's r²SCAN gave after the learned potential's quench.", "known_error": "Against 31 measured amorphous metals it was 3% high on average, and its root-mean-square error in a change was 9%.", "g_per_cm3": 6.43}}